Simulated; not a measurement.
{"formula": "Cs3TlCo2Br8", "space_group": "P-3m1", "property": "magnetic ground state among collinear orders", "method": {"name": "r²SCAN+U+rVV10 (U = 2.3 eV on Co)", "program": "dft", "known_error": "On oxides and halides with a U in our tests, it told rightly whether a magnet has a net moment or is an antiferromagnet in 158 of 184, missed measured ordered moments by 0.3 μB on average, and gave an order to 10 of 11 that really have none. Its competing phases and elements may have used any of our builds. Put on one zero, their energies agreed within 0.13 meV per atom in nine of ten, but about one magnetic run in fifty ended in another state."}, "notes": ["The moments are spins alone, and a site's is that within a sphere whose radius is about 0.4 of its atom's shortest bond.", "A label such as Br1 counts that element's sites, in the structure's order.", "The values with spin–orbit coupling rest on a further run, with no atom moved and the spins started along c. All the others leave it out.", "In our tests on five chlorides and bromides, the gap in r²SCAN with a U was up to 1.5 eV too narrow."], "caution": "Some of these results are doubtful; see the notes after them.", "values": {"magnetic_order": "antiferromagnetic", "kind_of_order_is_decided_in_this_method": true, "net_moment_μB_per_formula_unit": 0.0, "site_moments_μB": {"Co": [2.57, -2.57], "Br1": [0.04, -0.04], "Br2": [0.04, -0.04]}, "with_spin_orbit": {"sizes_of_spin_moments_μB": {"Co": 2.57}}, "without_it_on_the_same_k_points": {"sizes_of_spin_moments_μB": {"Co": 2.57}}, "list_of_orders": [{"order": "the ground state's order (spins opposed in all of the Co–Co pairs at 5.95 Å and all at 7.69 Å)", "energy_meV_per_magnetic_atom": -4.0}, {"order": "spins opposed in none of the Co–Co pairs at 5.95 Å and all at 7.69 Å", "energy_meV_per_magnetic_atom": -4.0}, {"order": "spins opposed in 2/3 of the Co–Co pairs at 5.95 Å and 1/3 at 7.69 Å", "energy_meV_per_magnetic_atom": -3.6}, {"order": "spins opposed in 1/3 of the Co–Co pairs at 5.95 Å and 1/3 at 7.69 Å", "energy_meV_per_magnetic_atom": -3.6}, {"order": "parallel spins", "energy_meV_per_magnetic_atom": 0}]}, "structure": {"cell": {"a": 7.79, "c": 10.13}, "sites": [["Cs", "1a", 0, 0, 0], ["Cs", "2d", "1/3", "2/3", 0.381], ["Tl", "1b", 0, 0, 0.5], ["Co", "2d", "1/3", "2/3", 0.8078], ["Br", "2d", "1/3", "2/3", 0.0408], ["Br", "6i", 0.1708, 0.8292, 0.7074]], "relaxed_in": "r²SCAN+U+rVV10 (U = 2.3 eV on Co)", "starting_structure": "a calculated one from the Alexandria database"}, "ground_state": {"method": "r²SCAN+U+rVV10", "program": "dft", "energy_above_hull_meV_per_atom": 53}, "notes_on_the_results": {"notes": ["By their coarse meshes of k-points, the list's energies can be several meV off.", "Spins are opposed in all of the Co–Co pairs at 5.95 Å and in all at 7.69 Å. The spins form alternating (001) layers, 3.9 to 6.2 Å apart.", "This is the lowest state found from nine collinear starts. The list's distances and energies, per Co, are from rougher runs with fewer k-points, on the structure relaxed from parallel spins. With the full k-points, and relaxed only where that promised a gain, this state lies 4.0 meV per Co below parallel spins. Relaxing this order promised next to no gain, so its structure is the one to which the parallel start relaxed. The list leaves out further states, from −1.0 up.", "The electrons with a U may settle in several states, and this is the lowest that a search found in this cell."]}}